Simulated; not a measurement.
{"series": "Permittivity and gap: perovskite SrHfO₃ with 1 La for Sr in 8 formula units, made neutral, in the lowest arrangement found, stress-free", "what_changes": "what makes it neutral", "about": "These values are gathered from the members' own records, and the series may have further members that aren't given here. A pair of members is compared in the methods that have both. The methods disagree on it if two put it in opposite orders, each by more than any stated margin, and it's otherwise too close to tell if one is within that margin. Signs are counted likewise. A percentage is null where the mean size is within the margin. Agreement between methods doesn't show that they're right.", "quantities": [{"quantity": "1000 over the mean static permittivity", "methods_and_checks": ["DFT in VASP at 0 K, in small ordered cells, from structures that the learned potential PET-MAD proposed. Each functional has its own relaxations. A ferroelectric cell's permittivity is that of one frozen domain. So a dopant or strain that makes it more polar can lower it here, and yet raise it at room temperature, by bringing the Curie point nearer. No such permittivity has a check against measurements. Of the checks against measurements that bear on such cells, r²SCAN+rVV10 passed 2 and missed 1, as the members' records say. It missed the check of changes with doping and alloying. A doped cell is one arrangement in one shape of cell, either of which can decide the sign of a change."], "members": [{"member": "1 K for Sr", "note": "By formal charges, its ions' shifts give a polarisation in µC/cm² of 3.5 in r²SCAN+rVV10, 4.2 in PBEsol and 4.3 in the LDA.", "r²SCAN+rVV10": 36.6, "PBEsol": 33.8, "LDA": 36.2}, {"member": "1 Li for Sr", "note": "By formal charges, its ions' shifts give a polarisation in µC/cm² of 10.7 in r²SCAN+rVV10, 11.7 in PBEsol and 12 in the LDA.", "r²SCAN+rVV10": 36.2, "PBEsol": 33.3, "LDA": 36.5}, {"member": "1 N for O", "note": "By formal charges, its ions' shifts give a polarisation in µC/cm² of 1.5 in r²SCAN+rVV10, 1.4 in PBEsol and 1.4 in the LDA. Its own record lists a doubt.", "r²SCAN+rVV10": 34.1, "PBEsol": 31.3, "LDA": 33.3}, {"member": "1 Na for Sr", "note": "By formal charges, its ions' shifts give a polarisation in µC/cm² of 4.5 in r²SCAN+rVV10, 5.3 in PBEsol and 5.7 in the LDA.", "r²SCAN+rVV10": 35.9, "PBEsol": 33.4, "LDA": 35.4}], "agreement": {"margin": 0.5, "all methods": {"on_each_member's_sign": {"agree": 4, "disagree": 0}, "on_each_pair's_order": {"agree": 3, "disagree": 0, "too_close_to_tell": 3}}, "PBEsol against r²SCAN+rVV10": {"on_each_member's_sign": {"agree": 4, "disagree": 0}, "on_each_pair's_order": {"agree": 3, "disagree": 0, "too_close_to_tell": 3}, "mean_difference": -2.75, "mean_absolute_difference_as_percent_of_the_mean_size": 7.7, "mean_absolute_difference_in_changes_between_members_as_percent_of_their_mean_size": 15.4}, "LDA against r²SCAN+rVV10": {"on_each_member's_sign": {"agree": 4, "disagree": 0}, "on_each_pair's_order": {"agree": 4, "disagree": 0, "too_close_to_tell": 2}, "mean_difference": -0.35, "mean_absolute_difference_as_percent_of_the_mean_size": 1.4, "mean_absolute_difference_in_changes_between_members_as_percent_of_their_mean_size": 43.6}}}, {"quantity": "the permittivity between fields of ±1 MV/cm along the most polarisable axis", "methods_and_checks": ["DFT in VASP at 0 K, in small ordered cells, from structures that the learned potential PET-MAD proposed. Each functional has its own relaxations. For such cells it has no check against measurements. A doped cell is one arrangement in one shape of cell, either of which can decide the sign of a change."], "members": [{"member": "1 K for Sr", "r²SCAN+rVV10": 28.7, "PBEsol": 31.1, "LDA": 29.0}, {"member": "1 Li for Sr", "r²SCAN+rVV10": 31.6, "PBEsol": 35.1, "LDA": 31.4}, {"member": "1 N for O", "note": "Its own record lists a doubt.", "r²SCAN+rVV10": 30.2, "PBEsol": 33.4, "LDA": 31.4}, {"member": "1 Na for Sr", "r²SCAN+rVV10": 27.9, "PBEsol": 30.2, "LDA": 28.3}], "agreement": {"margin": 0.9, "all methods": {"on_each_member's_sign": {"agree": 4, "disagree": 0}, "on_each_pair's_order": {"agree": 4, "disagree": 0, "too_close_to_tell": 2}}, "PBEsol against r²SCAN+rVV10": {"on_each_member's_sign": {"agree": 4, "disagree": 0}, "on_each_pair's_order": {"agree": 5, "disagree": 0, "too_close_to_tell": 1}, "mean_difference": 2.85, "mean_absolute_difference_as_percent_of_the_mean_size": 9.6, "mean_absolute_difference_in_changes_between_members_as_percent_of_their_mean_size": 34.9}, "LDA against r²SCAN+rVV10": {"on_each_member's_sign": {"agree": 4, "disagree": 0}, "on_each_pair's_order": {"agree": 4, "disagree": 0, "too_close_to_tell": 2}, "mean_difference": 0.425, "mean_absolute_difference_as_percent_of_the_mean_size": 1.8, "mean_absolute_difference_in_changes_between_members_as_percent_of_their_mean_size": 34.1}}}, {"quantity": "the gap, in eV", "methods_and_checks": ["DFT in VASP at 0 K, in small ordered cells, from structures that the learned potential PET-MAD proposed. Each functional has its own relaxations, but for the hybrids and any G₀W₀, which are on the r²SCAN+rVV10 structures. Of the checks against measurements that bear on such cells, HSE06 passed 1 and missed none, as the members' records say. A doped cell is one arrangement in one shape of cell, either of which can decide the sign of a change."], "members": [{"member": "1 K for Sr", "r²SCAN+rVV10": 4.76, "PBEsol": 4.18, "LDA": 4.16, "HSE06": 5.86, "dielectric-dependent hybrid": 6.36}, {"member": "1 Li for Sr", "r²SCAN+rVV10": 4.84, "PBEsol": 4.28, "LDA": 4.28, "HSE06": 5.94, "dielectric-dependent hybrid": 6.45}, {"member": "1 N for O", "note": "Its own record lists a doubt.", "r²SCAN+rVV10": 3.64, "PBEsol": 3.12, "LDA": 3.01, "HSE06": 4.6, "dielectric-dependent hybrid": 5.06}, {"member": "1 Na for Sr", "r²SCAN+rVV10": 4.84, "PBEsol": 4.26, "LDA": 4.23, "HSE06": 5.94, "dielectric-dependent hybrid": 6.45}], "agreement": {"margin": 0.02, "all methods": {"on_each_member's_sign": {"agree": 4, "disagree": 0}, "on_each_pair's_order": {"agree": 5, "disagree": 0, "too_close_to_tell": 1}}, "PBEsol against r²SCAN+rVV10": {"on_each_member's_sign": {"agree": 4, "disagree": 0}, "on_each_pair's_order": {"agree": 5, "disagree": 0, "too_close_to_tell": 1}, "mean_difference": -0.56, "mean_absolute_difference_as_percent_of_the_mean_size": 12.4, "mean_absolute_difference_in_changes_between_members_as_percent_of_their_mean_size": 5.4}, "LDA against r²SCAN+rVV10": {"on_each_member's_sign": {"agree": 4, "disagree": 0}, "on_each_pair's_order": {"agree": 5, "disagree": 0, "too_close_to_tell": 1}, "mean_difference": -0.6, "mean_absolute_difference_as_percent_of_the_mean_size": 13.3, "mean_absolute_difference_in_changes_between_members_as_percent_of_their_mean_size": 6.0}, "HSE06 against r²SCAN+rVV10": {"on_each_member's_sign": {"agree": 4, "disagree": 0}, "on_each_pair's_order": {"agree": 5, "disagree": 0, "too_close_to_tell": 1}, "mean_difference": 1.07, "mean_absolute_difference_as_percent_of_the_mean_size": 23.6, "mean_absolute_difference_in_changes_between_members_as_percent_of_their_mean_size": 11.4}, "dielectric-dependent hybrid against r²SCAN+rVV10": {"on_each_member's_sign": {"agree": 4, "disagree": 0}, "on_each_pair's_order": {"agree": 5, "disagree": 0, "too_close_to_tell": 1}, "mean_difference": 1.56, "mean_absolute_difference_as_percent_of_the_mean_size": 34.5, "mean_absolute_difference_in_changes_between_members_as_percent_of_their_mean_size": 15.8}}}]}